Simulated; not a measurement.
{"formula": "LiPd2Sn2", "space_group": "P-3m1", "property": "orbital make-up of the electronic states", "method": {"name": "r²SCAN, with Löwdin's projections of the states", "program": "our DFT code", "known_error": "In our tests on 61 crystals, our DFT code and VASP agreed within 0.05 eV on a centre and 1 point on a share nine times in ten, but another choice of orbitals often changes a share by 10 to 60% of itself, and typically moves a centre by 0.1 eV, or by 0.3 for an early metal's d and 0.7 for a metal's p."}, "notes": ["Our DFT code projects the states on free atoms' orbitals, made orthogonal by Löwdin's method, and our own script averages over energy, so counts and shares are approximate.", "A shell's centre is the mean energy of the middle 80% of its filled states, over all its element's atoms, and its marks are the means around their 10% and 90% points. Its count includes its share of the bonds, so a formally empty shell has one too.", "Energies are from the Fermi level, and states are counted down to −12 eV, or −17 for Sn 5s and Sn 5p. A shell may have gaps between its marks, so its centre is a mean and needn't be a level. Weight in a distant band can pull a mark far out, and the centre too.", "Densities of states are of both spins, and are converged to about 5%, except beside narrow peaks and in dips. Those at the Fermi level are averaged over about 0.1 eV, so beside a steep edge they take in its tail.", "The rest of the states lies in shells that aren't named, such as most elements' outer s, or in no orbital, as between the atoms. Most metals' empty p shells aren't projected on, so their neighbours' counts and shares take in part of that weight.", "These states are calculated without spin–orbit coupling, which would split Sn 5p."], "structure": {"cell": {"a": 4.495, "c": 5.378}, "sites": [["Li", "1a", 0, 0, 0], ["Pd", "2d", "1/3", "2/3", 0.1634], ["Sn", "2d", "1/3", "2/3", 0.6661]], "relaxed_in": "r²SCAN", "starting_structure": "a calculated one from the Open Quantum Materials Database"}, "values": {"filled_shells": {"Pd 4d": {"electrons_per_atom": 9.4, "centre_eV": -3.41, "lower_mark_eV": -4.8, "upper_mark_eV": -2.0}, "Sn 5s": {"electrons_per_atom": 1.4, "centre_eV": -7.76, "lower_mark_eV": -9.8, "upper_mark_eV": -2.2}, "Sn 5p": {"electrons_per_atom": 2.7, "centre_eV": -3.32, "lower_mark_eV": -6.5, "upper_mark_eV": -0.7}}, "states_at_the_fermi_level_per_eV_per_atom": 0.26, "mean_states_per_eV_per_atom_in_ranges_from_the_fermi_level": {"−1.5 to 0 eV": 0.38, "−0.3 to 0 eV": 0.26, "0 to 0.3 eV": 0.25, "0 to 1.5 eV": 0.26}, "shares_at_the_fermi_level_percent": {"Sn 5p": 53, "Pd 4d": 27, "Sn 5s": 8, "the rest": 12}, "states_at_the_fermi_level_per_eV_per_atom_of_its_element": {"Pd 4d": 0.17, "Sn 5s": 0.05, "Sn 5p": 0.35}}, "ground_state": {"method": "r²SCAN", "program": "our DFT code", "energy_above_hull_meV_per_atom": 0, "magnetic_order": "none"}, "notes_on_the_results": {"notes": ["Within 1.5 eV of the Fermi level the density of states, per eV and atom and averaged over about 0.1 eV, is highest (0.58) at the upper end of that range. Within 1.5 eV of the Fermi level it is lowest (0.18) at +0.95 eV."]}, "run_times": {"this_property": ["Our DFT code, r²SCAN single point with density of states (5 atoms, 567 k-points, 3,468-point k-mesh for the density of states): 15 s on 4 vCPUs (AMD EPYC)."]}}